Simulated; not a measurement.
{"formula": "Ni5AlSe2", "space_group": "I4/mmm", "property": "magnetic moments under pressure", "method": {"name": "r²SCAN+rVV10, from cells of slightly less and more volume with the shape and atoms relaxed, at 0 K", "program": "dft", "known_error": "In our tests of r²SCAN on three strongly magnetic metals, the net moment's fall with pressure was within 12% of the measured one in two of them, but three times too small in YFe₂, and in 29 crystals whose d ln m/d ln V was 1 or more, another meta-GGA found no magnetic order in half, and typically differed by a factor of two in the rest."}, "notes": ["Its molecules, chains or layers are only weakly bound to one another, so the modulus, and any slope per GPa, is rough."], "caution": "The crystal's structure or ground state is in some doubt; see the notes after the results.", "values": {"log_moment_slope_with_log_volume": 2.35, "hydrostatic_bulk_modulus_GPa": 51.7}, "structure": {"cell": {"a": 3.548, "c": 18.292}, "sites": [["Ni", "2a", 0, 0, 0], ["Ni", "8g", 0, 0.5, 0.0955], ["Al", "2b", 0, 0, 0.5], ["Se", "4e", 0, 0, 0.1763]], "relaxed_in": "r²SCAN+rVV10", "starting_structure": "a guess, made by putting other elements into another crystal's structure, and relaxing or resizing it with learned potentials"}, "ground_state": {"method": "r²SCAN+rVV10", "program": "dft", "energy_above_hull_meV_per_atom": 0, "magnetic_order": "antiferromagnetic", "kind_of_order_is_decided_in_this_method": false}, "notes_on_the_results": {"notes": ["With 2% less and more volume (steps of 0.02 in ln V), and the shape and atoms relaxed, in the same magnetic order, the pressure changes by +1.18 and −0.89 GPa, which is a bulk modulus of 51.7 GPa. Each 1% of volume changes a by 0.14% and c by 0.71%.", "The integral of the spin density's size, which is 0.15 μB per atom, changes by −5.00% when squeezed and by +4.40% when stretched, so d ln m/d ln V is 2.35.", "The remaining notes are on the crystal's structure and ground state.", "The magnetic order is undecided, since the lowest states are too close to rank with confidence. Only some starts reach its moments, and DFT often gives such a metal moments that the real one lacks, so this one's may not be real."]}, "run_times": {"this_property": ["r²SCAN+rVV10 relaxation in a fixed cell, 5 runs (8 atoms, 800 k-points, spin-polarised): from 19 s (1 step) to 42 s (4 steps) on 16 vCPUs (AMD EPYC), summing to 2.5 min."]}}